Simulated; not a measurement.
{"formula": "MnAuZn2", "space_group": "I4/mmm", "property": "plasma frequency and Fermi velocity", "method": {"name": "r²SCAN", "program": "The DFT code and BoltzTraP2 26.3.1", "known_error": "In our tests on 28 metals, its plasma frequencies missed the measured ones by 13% in the median and were mostly too high, most of all in the magnets Fe and FeSn, at 1.7 and 2.6 times the measured."}, "notes": ["BoltzTraP2 interpolated the bands from 301 irreducible k-points. The sums over the Fermi surface are at 300 K, without spin–orbit coupling. The plasma frequency is Drude's, unscreened. All electrons are taken to have one mean free path λ, which isn't calculated. Correlations that make electrons heavier are left out.", "These are the figures of the magnetic order that is given, and can change much with that order.", "The remaining notes are on the crystal's structure and ground state.", "r²SCAN can give a metal moments that are too large, or that the real one lacks, and can choose the wrong order."], "caution": "The crystal's structure or ground state is in some doubt; see the notes after the results.", "structure": {"cell": {"a": 4.161, "c": 6.899}, "sites": [["Mn", "2a", 0, 0, 0], ["Au", "2b", 0, 0, 0.5], ["Zn", "4d", 0, 0.5, 0.25]], "relaxed_in": "r²SCAN", "starting_structure": "a calculated one from the Alexandria database"}, "values": {"plasma_frequency_eV": 7.17, "rms_fermi_velocity_1e5_m_per_s": 10.3, "resistivity_times_mean_free_path_1e-16_ohm_m2": 10.9, "lowest_plasma_frequency_eV": 6.99, "highest_plasma_frequency_eV": 7.51, "resistivity_times_mean_free_path_along_best_axis_1e-16_ohm_m2": 9.91, "resistivity_times_mean_free_path_along_worst_axis_1e-16_ohm_m2": 11.5, "spin_polarisation_of_current_percent": 65}, "ground_state": {"method": "r²SCAN", "program": "dft", "energy_above_hull_meV_per_atom": 33, "magnetic_order": "ferromagnetic", "kind_of_order_is_decided_in_this_method": false}, "notes_on_the_results": {"notes": ["The plasma frequency is 6.99 eV in the ab plane and 7.51 along c, with a root mean square of 7.17.", "The resistivity times λ is 11.5 × 10⁻¹⁶ Ω m² in the ab plane and 9.91 along c, with a harmonic mean of 10.9.", "The mean plasma frequency is 6.50 eV for the majority spin and 3.01 eV for the minority spin, which add in squares. In these sums the two spins have 0.12 and 0.16 states per eV and atom, with root-mean-square velocities of 14.2 and 5.75 × 10⁵ m/s. With one relaxation time, the current's spin polarisation is 65%, in favour of the majority spin.", "The remaining notes are on the crystal's structure and ground state.", "The magnetic order is undecided, since the lowest states are too close to rank with confidence."]}, "run_times": {"this_property": ["r²SCAN single point with band energies, 3 runs (4 atoms, 3,456 k-points, spin-polarised): from 10 s (bands at 126 k-points) to 41 s (bands at 320 k-points) on 16 vCPUs (Intel Xeon), summing to 61 s.", "BoltzTraP2, band interpolation and Boltzmann transport, 2 runs (4 atoms, 7 bands): 15 s (301 irreducible k-points) and 18 s (126 irreducible k-points) on 4 vCPUs (Intel Xeon).", "Together these used 18 vCPU-minutes."]}}